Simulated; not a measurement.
{"formula": "Ca5YAg6", "space_group": "Cmmm", "property": "relaxed structure and formation energy", "method": {"name": "r²SCAN", "program": "dft", "known_error": "On alloys and other crystals with few anions or none in our tests, it missed measured formation enthalpies by 0.05 eV per atom and volumes by 1.5% on average. Its competing phases and elements may have used any of our builds. Put on one zero, their energies agreed within 0.13 meV per atom in nine of ten, but about one magnetic run in fifty ended in another state."}, "notes": ["A learned potential took the relaxation's first steps, and DFT finished it. No distortion of lower symmetry was looked for, except any that an order of spins or orbitals brings, so the crystal may be unstable against one.", "The hull is built from a list of measured and predicted phases of these elements, in the same method. Most of those were relaxed by a learned potential and then loosely by DFT, which in a few left the potential's cell as it was.", "In our tests the cohesive energies of 22 transition metals missed by 0.4 eV per atom on average, and a compound carries its elements' errors in proportion.", "The states at the Fermi level are averaged over about 0.1 eV.", "A label such as Ca1 counts that element's sites, in the structure's order.", "The formation energy is relative to fcc Ca, hcp Y (ferromagnetic in r²SCAN, unlike the real metal; the moments lower that metal by about 40 meV per Y atom) and fcc Ag.", "Our list of phases has no other structure of this formula, so none was compared."], "values": {"formation_energy_eV_per_atom": -0.284, "energy_above_hull_meV_per_atom": 27, "cohesive_energy_eV_per_atom": 2.93, "band_gap_eV": 0.0, "states_at_fermi_level_per_eV_per_atom": 0.74, "unenhanced_sommerfeld_coefficient_mJ_per_K2_per_mol_of_atoms": 1.76, "density_g_per_cm3": 5.24, "volume_Å3_per_atom": 24.74, "magnetic_order": "none", "dimensions_of_bonding": 3, "is_polar": false, "nearest_neighbours_Å": {"Y–Ag": 3.1, "Ca–Ag": 3.13}, "neighbours": {"Ca1": "8 Ag (4 at 3.13 and 4 at 3.25 Å), 2 Y at 3.65 Å and 4 Ca at 3.67 Å", "Ca2": "8 Ag (4 at 3.19, 2 at 3.25 and 2 at 3.28 Å) and 6 Ca (2 at 3.65, 2 at 3.67 and 2 at 3.70 Å)", "Ca3": "8 Ag (2 at 3.13, 4 at 3.16 and 2 at 3.21 Å) and 4 Ca (2 at 3.64 and 2 at 3.65 Å)", "Y": "8 Ag at 3.10 Å and 6 Ca (2 at 3.65 and 4 at 3.70 Å)", "Ag1": "2 Y at 3.10 Å, 6 Ca (2 at 3.13 and 4 at 3.25 Å) and 5 Ag (1 at 3.38 and 4 at 3.62 Å)", "Ag2": "1 Y at 3.10 Å, 7 Ca at 3.13 to 3.28 Å and 6 Ag at 3.60 to 3.80 Å"}, "lowest_mixture_of_other_formulas": [{"formula": "CaAg", "space_group": "Pnma", "share_of_atoms": 0.833, "formation_energy_eV_per_atom": -0.308, "structure_is_by_analogy": true}, {"formula": "YAg", "space_group": "Pm-3m", "share_of_atoms": 0.167, "formation_energy_eV_per_atom": -0.323, "structure_is_from": "the Materials Project"}], "energy_above_that_mixture_meV_per_atom": 27}, "structure": {"cell": {"a": 5.198, "b": 15.642, "c": 7.301}, "sites": [["Ca", "2a", 0, 0, 0], ["Ca", "4i", 0, 0.3343, 0], ["Ca", "4j", 0, 0.3315, 0.5], ["Y", "2d", 0, 0, 0.5], ["Ag", "4l", 0, 0.5, 0.2683], ["Ag", "8n", 0, 0.1613, 0.2534]], "relaxed_in": "r²SCAN", "before_relaxation": {"source": "a calculated one from the Alexandria database", "space_group": "Cmmm", "cell": {"a": 5.216, "b": 15.676, "c": 7.421}, "sites": [["Ca", "2a", 0, 0, 0], ["Ca", "4i", 0, 0.3341, 0], ["Ca", "4j", 0, 0.3318, 0.5], ["Y", "2d", 0, 0, 0.5], ["Ag", "4l", 0, 0.5, 0.2659], ["Ag", "8n", 0, 0.1614, 0.254]]}}, "notes_on_the_results": {"notes": ["The CaAg in the mixture lies 2 meV per atom below a measured form, which is in space group Cmcm (COD 1509163).", "No lower state came from starting with parallel spins."]}, "run_times": {"relaxation_and_ground_state": ["The learned potential PET-MAD, first guess at the structure, which DFT may not use (12 atoms): 19 s on 4 vCPUs (AMD EPYC).", "r²SCAN single point, 4 runs (12 atoms): from 14 s (120 k-points, light settings) to 25 s (120 k-points, spin-polarised, light settings) on 4 vCPUs (AMD EPYC), summing to 75 s.", "r²SCAN single point (12 atoms, 320 k-points): 13 s on 16 vCPUs (AMD EPYC).", "r²SCAN relaxation, 2 runs (12 atoms, 4 steps): 15 s (144 k-points) and 24 s (320 k-points) on 16 vCPUs (AMD EPYC).", "r²SCAN single point with band energies (12 atoms, 144 k-points, bands at 134 k-points): 19 s on 16 vCPUs (AMD EPYC).", "Together these used 25 vCPU-minutes."]}}